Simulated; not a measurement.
{"formula": "LaCoNi2Ga4", "space_group": "R-3m", "property": "electric field gradients and quadrupole couplings", "method": {"name": "r²SCAN", "program": "our DFT code", "known_error": "In our tests on 74 crystals, none a known magnet or with a U, 83 quadrupole couplings lay typically 10% from the measured ones, but small ones can be far off, and in four salts with nearly degenerate d orbitals Fe's Mössbauer splittings were mostly 1.6 to 3 times too large."}, "notes": ["The gradients are for atoms at rest. Vzz is the tensor's principal value of largest size. A coupling is the size of eQVzz/h, for the isotope's tabulated quadrupole moment Q (Stone, IAEA, INDC(NDS)-0833, 2021). A site's number counts its element's sites in the structure's order.", "The gradient at Ni is less sure than the known error says. In our repeats of gradients over 0.3 × 10²¹ V/m² that passed our other checks, our DFT code's and VASP's sizes differed by over a quarter at 17 of 48 sites of Ni and 12 of 44 of Ir, against 4% of all others.", "The gradients are those of the magnetic state, whose order, uneven filling of the orbitals or slight distortion can give a site a gradient or an asymmetry that the structure's symmetry forbids. Where it makes a site's atoms differ, the largest is given. An NQR line leaves out the hyperfine field of that order, which would split it.", "The remaining notes are on the crystal's structure and ground state.", "r²SCAN puts the magnetic metals Cr, Fe and Co too low in energy beside many of their compounds, so one that has been made can seem unstable, most of all where that element is among its competing phases.", "r²SCAN can give a metal moments that are too large, or that the real one lacks, and can choose the wrong order."], "caution": "Some of these results are doubtful; see the notes after them.", "structure": {"cell": {"a": 4.064, "c": 26.902}, "sites": [["La", "3a", 0, 0, 0], ["Co", "3b", 0, 0, 0.5], ["Ni", "6c", 0, 0, 0.2268], ["Ga", "6c", 0, 0, 0.1333], ["Ga", "6c", 0, 0, 0.4091]], "relaxed_in": "r²SCAN", "starting_structure": "a calculated one from the Alexandria database"}, "values": {"sites": {"La": {"Vzz_1e21_V_per_m2": 4.12, "asymmetry": 0.04, "isotope": "139La", "quadrupole_coupling_size_MHz": 20.5, "highest_NQR_line_MHz": 4.4}, "Co": {"Vzz_1e21_V_per_m2": 0.43, "asymmetry": 0.38, "isotope": "59Co", "quadrupole_coupling_size_MHz": 4.38, "highest_NQR_line_MHz": 0.925}, "Ni": {"Vzz_1e21_V_per_m2": -0.32, "asymmetry": 0.35, "isotope": "61Ni", "quadrupole_coupling_size_MHz": 1.26, "highest_NQR_line_MHz": 0.644}, "Ga1": {"Vzz_1e21_V_per_m2": 4.71, "asymmetry": 0.04, "Vzz_axis": "along c (towards a neighbouring Ni)", "isotope": "69Ga", "quadrupole_coupling_size_MHz": 19.5, "highest_NQR_line_MHz": 9.75}, "Ga2": {"Vzz_1e21_V_per_m2": -4.34, "asymmetry": 0.01, "Vzz_axis": "along c (towards a neighbouring Co)", "isotope": "69Ga", "quadrupole_coupling_size_MHz": 17.9, "highest_NQR_line_MHz": 8.97}}}, "ground_state": {"method": "r²SCAN", "program": "our DFT code", "energy_above_hull_meV_per_atom": 66, "magnetic_order": "antiferromagnetic"}, "notes_on_the_results": {"notes": ["By Löwdin's projections, Ga1's p orbital along the axis of Vzz holds 0.74 electrons, and the two across it 0.83 each on average; Ga2's p orbital along the axis of Vzz holds 0.86 electrons, and the two across it 0.77 each on average. These counts move charge from anions to cations, so they compare only between sites with like neighbours, and to about 0.03 electron. In our tests an imbalance of under 0.2 electron followed the gradient poorly.", "At La, Co and Ni, a coarser mesh of k-points may change the gradient by up to a quarter, or by 0.04 × 10²¹ V/m² where it is small.", "The remaining notes are on the crystal's structure and ground state.", "In its magnetic order, a distortion strains the crystal by up to 0.3%, which is averaged out in the structure that is given."]}, "run_times": {"this_property": ["Our DFT code, r²SCAN single point with electric field gradients, 2 runs (16 atoms, spin-polarised): 33 s (336 k-points) and 63 s (770 k-points) on 16 vCPUs (AMD EPYC).", "Our DFT code, r²SCAN single point (16 atoms, 336 k-points, spin-polarised): 44 s on 16 vCPUs (AMD EPYC).", "Together these used 37 vCPU-minutes."]}}